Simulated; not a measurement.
{"formula": "SrRh4As12", "space_group": "Im-3", "property": "phonon-limited electrical resistivity", "method": {"name": "Harmonic phonons and their coupling to the electrons by linear response in r²SCAN, without spin–orbit coupling, and then the Boltzmann equation, whose result our own script scales to the converged plasma energy", "program": "dft", "known_error": "In our tests it gave 0.35 to 1.6 times the measured resistivities of 37 compounds, and typically 0.85 times."}, "notes": ["The mesh of phonons stands for a supercell 15 Å wide. The electrons' smearing of 0.4 eV, with which the phonons were calculated, can hide a weak charge-density wave. For the sums over the Fermi surface, the phonons and their coupling were interpolated onto a much denser mesh.", "The wire is a square one along an edge of the cubic cell, whose walls scatter every electron diffusely. Wires in other directions may differ: in our two tests on cubic metals, they gave up to 7% more in NiAl, and about twice as much in ReO₃.", "In our tests on 20 superconductors, λ in r²SCAN was typically 1.5 times the value inferred from experiment."], "caution": "Some of these results are doubtful; see the notes after them.", "values": {"resistivity_300K_microohm_cm": 150, "resistivity_rise_300K_percent_per_K": 0.37, "resistivity_77K_microohm_cm": 22, "resistivity_of_8nm_wire_along_best_of_three_axes_300K_microohm_cm": 190, "current_weighted_mean_free_path_300K_nm": 3.3, "drude_lifetime_300K_fs": 6.7, "electronic_thermal_conductivity_by_wiedemann_franz_300K_W_per_m_K": 4.8, "plasma_energy_eV": 2.2, "root_mean_square_fermi_speed_1e6_m_per_s": 0.26, "states_of_both_spins_at_fermi_level_per_eV_per_atom": 0.52, "electron_phonon_coupling_lambda": 0.69, "transport_electron_phonon_coupling": 0.65, "phonon_energy_below_which_half_of_the_transport_coupling_lies_meV": 18, "phonon_energy_below_which_half_of_the_resistivity_at_77K_lies_meV": 16}, "structure": {"cell": {"a": 8.604}, "sites": [["Sr", "2a", 0, 0, 0], ["Rh", "8c", 0.25, 0.25, 0.25], ["As", "24g", 0, 0.1478, 0.3503]], "relaxed_in": "r²SCAN", "starting_structure": "a calculated one from the Alexandria database"}, "ground_state": {"method": "r²SCAN", "program": "dft", "energy_above_hull_meV_per_atom": 47, "magnetic_order": "none"}, "notes_on_the_results": {"notes": ["In μΩ cm, the resistivity is 1207 times the transport coupling, λ_tr, over the square of the plasma energy in eV, times 0.95 for how fully 300 K excites the phonons, and times 0.97 for the rest: the current favours the states that scatter least, and the bands change within kT of the Fermi level. The rise with temperature and the value at 77 K are by Ziman's formula, which at 77 K lay 10 to 80% above the full Boltzmann equation in our tests.", "The mean free path isn't scaled to the converged plasma energy, and its convergence with the mesh for the Fermi surface wasn't checked. With an eighth of the points on the mesh for the Fermi surface, the resistivity comes out 2% lower, and the wire's differs by 1%. The full mesh's density of states is within 3% of the converged one. The phonons' own mesh wasn't refined."]}, "run_times": {"this_property": ["r²SCAN single point, 2 runs (17 atoms): 10 s (3×3×3 k-mesh) and 35 s (256 k-points) on 4 vCPUs (Intel Xeon).", "r²SCAN relaxation (17 atoms, 5×5×5 k-mesh, 2 steps): 12 s on 16 vCPUs (Intel Xeon).", "r²SCAN DFPT electron–phonon coupling with its ground state, Boltzmann resistivity and Eliashberg equations (17 atoms, 4×4×4 k-mesh, 2×2×2 q-mesh, 12×12×12 fine k- and q-mesh): 11 min on 60 vCPUs (Intel Xeon).", "Together these used 11 vCPU-hours."]}}